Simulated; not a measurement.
{"formula": "C8H4K2O4", "space_group": "P2_1/c", "property": "band gap", "method": {"name": "HSE06, without phonons or spin–orbit coupling, but for the values that name the coupling", "program": "dft"}, "notes": ["Coordinates of k are in the reciprocal axes of the conventional cell."], "values": {"band_gap_eV": 4.53, "gap_type": "direct", "valence_top_at": "Γ", "conduction_bottom_at": "Γ", "least_direct_gap_eV": 4.53, "band_gap_with_spin_orbit_eV": 4.53}, "structure": {"cell": {"a": 10.574, "b": 3.841, "c": 11.412, "beta": 114.55}, "sites": [["K", "4e", 0.1095, 0.1858, 0.1617], ["H", "4e", 0.3525, 0.7774, 0.7928], ["H", "4e", 0.4063, 0.1031, 0.6627], ["C", "4e", 0.2173, 0.714, 0.9469], ["C", "4e", 0.3635, 0.5998, 0.9748], ["C", "4e", 0.4174, 0.6543, 0.8835], ["C", "4e", 0.4476, 0.0567, 0.5916], ["O", "4e", 0.1455, 0.6646, 0.3362], ["O", "4e", 0.1745, 0.6813, 0.0344]], "relaxed_in": "r²SCAN+rVV10", "starting_structure": "a measured one from the Crystallography Open Database"}, "ground_state": {"method": "r²SCAN+rVV10", "program": "dft", "energy_above_hull_meV_per_atom": 122, "band_gap_eV": 3.65, "magnetic_order": "none"}, "notes_on_the_results": {"notes": ["The valence bands are as high at the zone-boundary point k = (0.5, 0, 0), to within 0.01 eV.", "Spin–orbit coupling doesn't change the gap in r²SCAN on this structure, and so is taken not to change HSE06's."], "on_the_method": {"known_error": "In our tests on crystals other than halides to which it gave 4 to 6 eV, HSE06 missed 14 measured band gaps by 0.4 eV on average, nearly always too narrow, and 28 edges of absorption by as much, either way."}}, "run_times": {"this_property": ["HSE06 single point with band energies (36 atoms, 15 k-points, bands at 8 k-points): 32 s on 16 vCPUs (AMD EPYC).", "r²SCAN single point (36 atoms, 24 k-points): 13 s on 4 vCPUs (AMD EPYC).", "r²SCAN single point (36 atoms, 100 k-points): 12 s on 16 vCPUs (AMD EPYC).", "r²SCAN single point with band energies, 2 runs (36 atoms, 24 k-points): 9 s (bands at 24 k-points) and 13 s (bands at 71 k-points) on 16 vCPUs (AMD EPYC).", "r²SCAN+SOC single point with band energies (36 atoms, 24 k-points, with a search for the band edges over many further k-points): 23 s on 16 vCPUs (AMD EPYC).", "Together these used 25 vCPU-minutes.", "Of these, the runs added for a study of the band edges with spin–orbit coupling (methods run: r²SCAN, r²SCAN+SOC) used 16 vCPU-minutes.", "A calculation may also rest on runs that weren't added for it."]}}